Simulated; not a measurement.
{"formula": "Ge3AsTe6", "space_group": "P2_1/m", "property": "Bader charges", "method": {"name": "r²SCAN+rVV10, with Bader's analysis of the density", "program": "our DFT code", "known_error": "In our tests on over 100 crystals, our DFT code's and VASP's mean charges of an element differed by 0.01 e in the median, and by about 0.3 e at most, in perchlorates, where our DFT code's match a calculation with all the electrons."}, "notes": ["Sites are numbered by element in the order of the structure's list, and are given only where an element's atoms differ by 0.05 e or more.", "A Bader charge is not an oxidation state: in a salt it's usually smaller, and in an alloy it also counts how the atoms share the space.", "Our own script averages the atoms' charges, and gives any maximum of the density on a bond between two like atoms of a non-metal or metalloid to those atoms.", "Electrons between the atoms, as in an electride, count as an atom's unless the density has a maximum there.", "The values leave out spin–orbit coupling."], "structure": {"cell": {"a": 12.673, "b": 4.062, "c": 12.809, "beta": 118.83}, "sites": [["Ge", "2e", 0.0041, 0.25, 0.3409], ["Ge", "2e", 0.3544, 0.25, 0.9299], ["Ge", "2e", 0.7908, 0.25, 0.7671], ["As", "2e", 0.3751, 0.25, 0.5337], ["Te", "2e", 0.0022, 0.25, 0.131], ["Te", "2e", 0.149, 0.25, 0.689], ["Te", "2e", 0.3912, 0.25, 0.3354], ["Te", "2e", 0.5564, 0.25, 0.159], ["Te", "2e", 0.749, 0.25, 0.9707], ["Te", "2e", 0.7886, 0.25, 0.5287]], "relaxed_in": "r²SCAN+rVV10", "starting_structure": "a calculated one from the Alexandria database"}, "values": {"mean_charges_e": {"Ge": 0.39, "As": 0.04, "Te": -0.2}, "charges_of_unlike_sites_e": {"Ge1": 0.32, "Ge2": 0.45, "Ge3": 0.4, "Te1": -0.18, "Te2": -0.29, "Te3": -0.14, "Te4": -0.36, "Te5": -0.19, "Te6": -0.06}, "mean_basin_volumes_Å3": {"Ge": 19.9, "As": 24.3, "Te": 34.1}}, "ground_state": {"method": "r²SCAN+rVV10", "program": "our DFT code", "energy_above_hull_meV_per_atom": 81, "magnetic_order": "none"}, "notes_on_the_results": {"notes": ["The remaining notes are on the crystal's structure and ground state.", "Another structure of this formula, one from our own calculations in space group R3, lies 69 meV per atom below the crystal."]}, "run_times": {"this_property": ["Our DFT code, r²SCAN+rVV10 single point with Bader charges (20 atoms, 168 k-points): 37 s on 16 vCPUs (AMD EPYC)."]}}